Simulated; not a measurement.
{"formula": "Ca4SiBi", "space_group": "C2/c", "property": "Bader charges", "method": {"name": "r²SCAN, with Bader's analysis of the density", "program": "our DFT code", "known_error": "In our tests on over 100 crystals, our DFT code's and VASP's mean charges of an element differed by 0.01 e in the median, and by about 0.3 e at most, in perchlorates, where our DFT code's match a calculation with all the electrons."}, "notes": ["Sites are numbered by element in the order of the structure's list, and are given only where an element's atoms differ by 0.05 e or more.", "A Bader charge is not an oxidation state: in a salt it's usually smaller, and in an alloy it also counts how the atoms share the space.", "Our own script averages the atoms' charges, and gives any maximum of the density on a bond between two like atoms of a non-metal or metalloid to those atoms.", "Electrons between the atoms, as in an electride, count as an atom's unless the density has a maximum there.", "The values leave out spin–orbit coupling."], "caution": "The crystal's structure or ground state is in some doubt; see the notes after the results.", "structure": {"cell": {"a": 9.57, "b": 13.833, "c": 6.751, "beta": 120.89}, "sites": [["Ca", "8f", 0.1141, 0.1731, 0.0916], ["Ca", "8f", 0.2109, 0.4352, 0.2946], ["Si", "4e", 0, 0.9986, 0.25], ["Bi", "4e", 0, 0.6353, 0.25]], "relaxed_in": "r²SCAN", "starting_structure": "a calculated one from the Alexandria database"}, "values": {"mean_charges_e": {"Ca": 1.15, "Si": -2.32, "Bi": -2.3}, "charges_of_unlike_sites_e": {"Ca1": 1.12, "Ca2": 1.19}, "mean_basin_volumes_Å3": {"Ca": 21.0, "Si": 44.7, "Bi": 63.0}}, "ground_state": {"method": "r²SCAN", "program": "our DFT code", "energy_above_hull_meV_per_atom": 93, "magnetic_order": "ferromagnetic"}, "notes_on_the_results": {"notes": ["The remaining notes are on the crystal's structure and ground state.", "DFT often gives a metal weak moments that the real one lacks, so this one's may not be real."]}, "run_times": {"this_property": ["Our DFT code, r²SCAN single point with Bader charges (12 atoms, 240 k-points, spin-polarised): 2.3 min on 16 vCPUs (Intel Xeon)."]}}